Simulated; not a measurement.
{"formula": "FeGe(OH)6", "space_group": "P-1", "property": "relaxed structure and ground state", "method": {"name": "PBE+U (U = 3.5 eV on Fe)", "program": "dft", "in_general": "The crystal is relaxed with density functional theory in a plane-wave PAW code, using PBE+U, with spin. That is PBE, a GGA functional, with Dudarev's U of 2.4 eV on V, 2.8 eV on Cr, 3.9 eV on Mn, 3.5 eV on Fe, 3.32 eV on Co, 6.2 eV on Ni, 4.38 eV on Mo and 6.2 eV on W. DFT starts from a learned potential's guess (PET-MAD or PET-OMat) where that lies near the starting structure, and from the starting structure too where the guess goes far. A few collinear magnetic orders are tried wherever a moment survives, and the relaxation keeps the starting symmetry unless such an order, or an order of the orbitals, lowers it. All this is at 0 K, for perfectly ordered crystals, without zero-point energy, spin–orbit coupling or long-range dispersion forces. Each U acts on the metal's d orbitals, made orthogonal to its neighbours' orbitals. The values are those that Wang et al. use (2021, Sci. Rep. 11, 15496), but we refitted V's, Cr's and Fe's to measured enthalpies, since theirs act on other orbitals and are too strong on these. With a U the d electrons can settle in several states. So where a magnetic ion's electrons have a choice of orbitals, or a magnet has little or no gap, the DFT code searches for the lowest state within the cell. Where its orbitals have less symmetry than the crystal, the atoms are free to follow.", "caveats": ["The reference energies of O₂, F₂, Cl₂ and each metal with a U, and most values of U, were fitted to measured formation enthalpies, which may have included this crystal's.", "The real crystal is in P4₂/n, with its H disordered. This is an ordered model of it."]}, "caution": "Some of these results are doubtful; see the notes after them.", "values": {"volume_Å3_per_atom": 7.87, "density_g_per_cm3": 3.48, "formation_energy_eV_per_atom": -1.423, "band_gap_eV": 2.65, "least_direct_gap_eV": 2.65, "magnetic_order": "ferrimagnetic", "net_spin_moment_μB_per_formula_unit": 0.0, "largest_atomic_spin_moment_μB": 3.49}, "structure": {"cell": {"a": 7.548, "b": 7.631, "c": 7.648, "alpha": 90.19, "beta": 90.31, "gamma": 90.08}, "sites": [["Fe", "1a", 0, 0, 0], ["Fe", "1e", 0.5, 0.5, 0], ["Fe", "1f", 0.5, 0, 0.5], ["Fe", "1g", 0, 0.5, 0.5], ["Ge", "1b", 0, 0, 0.5], ["Ge", "1c", 0, 0.5, 0], ["Ge", "1d", 0.5, 0, 0], ["Ge", "1h", 0.5, 0.5, 0.5], ["O", "2i", 0.0596, 0.4269, 0.7682], ["O", "2i", 0.0723, 0.0745, 0.731], ["O", "2i", 0.0854, 0.7335, 0.9408], ["O", "2i", 0.0867, 0.7675, 0.5527], ["O", "2i", 0.2327, 0.0666, 0.4194], ["O", "2i", 0.2347, 0.4331, 0.0768], ["O", "2i", 0.2655, 0.0814, 0.0628], ["O", "2i", 0.2676, 0.4216, 0.4286], ["O", "2i", 0.4134, 0.5536, 0.732], ["O", "2i", 0.4156, 0.9442, 0.7661], ["O", "2i", 0.4293, 0.7692, 0.0718], ["O", "2i", 0.435, 0.7326, 0.4302], ["H", "2i", 0.0656, 0.2958, 0.7604], ["H", "2i", 0.0956, 0.7372, 0.8121], ["H", "2i", 0.1975, 0.0351, 0.7409], ["H", "2i", 0.21, 0.7626, 0.5085], ["H", "2i", 0.2379, 0.06, 0.2893], ["H", "2i", 0.2391, 0.4387, 0.2076], ["H", "2i", 0.2611, 0.2127, 0.0589], ["H", "2i", 0.2631, 0.2914, 0.437], ["H", "2i", 0.2904, 0.5089, 0.7347], ["H", "2i", 0.3023, 0.7597, 0.0361], ["H", "2i", 0.405, 0.8152, 0.7619], ["H", "2i", 0.4327, 0.7365, 0.3005]], "relaxed_in": "PBE+U (U = 3.5 eV on Fe)", "starting_structure": "one from the Crystallography Open Database (Ross et al., American Mineralogist, 1988), to which we added H by geometry", "before_relaxation": {"space_group": "P1", "cell": {"a": 7.488, "b": 7.594, "c": 7.594, "alpha": 90, "beta": 90, "gamma": 90}, "sites": [["Fe", "1a", 0, 0, 0], ["Fe", "1a", 0, 0.5, 0.5], ["Fe", "1a", 0.5, 0, 0.5], ["Fe", "1a", 0.5, 0.5, 0], ["Ge", "1a", 0, 0, 0.5], ["Ge", "1a", 0, 0.5, 0], ["Ge", "1a", 0.5, 0, 0], ["Ge", "1a", 0.5, 0.5, 0.5], ["O", "1a", 0.065, 0.073, 0.268], ["O", "1a", 0.065, 0.427, 0.232], ["O", "1a", 0.083, 0.733, 0.057], ["O", "1a", 0.083, 0.767, 0.443], ["O", "1a", 0.233, 0.063, 0.579], ["O", "1a", 0.233, 0.437, 0.921], ["O", "1a", 0.267, 0.079, 0.937], ["O", "1a", 0.267, 0.421, 0.563], ["O", "1a", 0.417, 0.557, 0.267], ["O", "1a", 0.417, 0.943, 0.233], ["O", "1a", 0.435, 0.732, 0.573], ["O", "1a", 0.435, 0.768, 0.927], ["O", "1a", 0.565, 0.232, 0.073], ["O", "1a", 0.565, 0.268, 0.427], ["O", "1a", 0.583, 0.057, 0.767], ["O", "1a", 0.583, 0.443, 0.733], ["O", "1a", 0.733, 0.579, 0.437], ["O", "1a", 0.733, 0.921, 0.063], ["O", "1a", 0.767, 0.563, 0.079], ["O", "1a", 0.767, 0.937, 0.421], ["O", "1a", 0.917, 0.233, 0.557], ["O", "1a", 0.917, 0.267, 0.943], ["O", "1a", 0.935, 0.573, 0.768], ["O", "1a", 0.935, 0.927, 0.732], ["H", "1a", 0.0227, 0.1965, 0.2717], ["H", "1a", 0.098, 0.7688, 0.3135], ["H", "1a", 0.1963, 0.4359, 0.2196], ["H", "1a", 0.2124, 0.7271, 0.0308], ["H", "1a", 0.216, 0.0491, 0.7075], ["H", "1a", 0.2178, 0.462, 0.7939], ["H", "1a", 0.2824, 0.2997, 0.5176], ["H", "1a", 0.2879, 0.2068, 0.9522], ["H", "1a", 0.2896, 0.9767, 0.2244], ["H", "1a", 0.303, 0.7289, 0.5668], ["H", "1a", 0.4159, 0.6869, 0.2785], ["H", "1a", 0.4747, 0.7769, 0.803], ["H", "1a", 0.5237, 0.2194, 0.1962], ["H", "1a", 0.5886, 0.3134, 0.7201], ["H", "1a", 0.6963, 0.2832, 0.4233], ["H", "1a", 0.7091, 0.021, 0.7825], ["H", "1a", 0.7216, 0.7069, 0.4594], ["H", "1a", 0.726, 0.7974, 0.0222], ["H", "1a", 0.7762, 0.9521, 0.2918], ["H", "1a", 0.7836, 0.5463, 0.2072], ["H", "1a", 0.7914, 0.2798, 0.9815], ["H", "1a", 0.8034, 0.5682, 0.7798], ["H", "1a", 0.9015, 0.2142, 0.6851], ["H", "1a", 0.9726, 0.8023, 0.7243]]}}, "notes_on_the_results": {"notes": ["Relaxed FeGe(OH)₆: space group P-1, 56 atoms in the primitive cell, 7.87 Å³ per atom, 3.48 g/cm³", "The crystal began in space group P1 with 56 atoms in the primitive cell, and ended within 0.03 Å of this higher symmetry.", "Neighbours: Fe1, Fe2, Fe3 and Fe4 have 6 O at 2.15 to 2.21 Å [FeO₆ octahedron, angles 84 to 96°]. Ge1, Ge2, Ge3 and Ge4 have 6 O at 1.91 to 1.95 Å [GeO₆ octahedron]. O1, O2, O3, O4, O5, O6, O7, O8, O9, O10, O11 and O12 have 1 H at 0.99 to 1.00 Å, 1 Ge at 1.91 to 1.95 Å and 1 Fe at 2.15 to 2.21 Å (Ge–O–Fe 133 to 139°). H1, H6, H7 and H8 have 1 O at 1.00 Å, and face 1 O at 1.70 to 1.74 Å (O–H···O 170 to 176°). H2, H3, H4, H5, H9, H10 and H12 have 1 O at 0.99 to 1.00 Å, and face 1 O at 1.75 to 2.00 Å (O–H···O 171 to 175°). H11 has 1 O at 0.99 Å, and faces 1 O at 2.01 Å (O–H···O 172°). The shortest Fe–Ge distance is 3.77 Å.", "DFT ends in this structure both from the starting structure and from a learned potential's guess.", "Formation energy: −1.423 eV per atom, from Fe's fitted energy, Ge (space group Fd-3m), O₂'s fitted energy and H₂ molecules.", "Magnetism: undecided, since the lowest states are too close to rank with confidence. One has a net moment of 2.0 μB per formula unit, and the results here are for another, which is ferrimagnetic, with no net moment. Its opposed Fe moments are equal, as in an antiferromagnet, and it counts as ferrimagnetic only because no symmetry relates their sites. Spins are opposed in all of the Fe1–Fe3 pairs at 5.36 Å and in all of the Fe2–Fe4 pairs at 5.36 Å. The moments within atomic spheres, whose radii are about 0.4 of each atom's shortest bond and so grow with it, are Fe4 3.49, Fe1 −3.47, Fe2 −3.48, Fe3 3.49 μB.", "This is the lowest state found from 33 collinear starts. On the structure relaxed from parallel spins, rougher runs with fewer k-points give the states these energies in meV per Fe, by the share of pairs that are opposed: this order (all of Fe2–Fe4 at 5.36 Å, all of Fe1–Fe3 at 5.36 Å and none of Fe3–Fe4 at 5.37 Å), −1.5; half of Fe2–Fe4 at 5.36 Å, half of Fe1–Fe3 at 5.36 Å and half of Fe3–Fe4 at 5.37 Å, −1.4; none of Fe2–Fe4 at 5.36 Å, none of Fe1–Fe3 at 5.36 Å and all of Fe3–Fe4 at 5.37 Å, −1.4; parallel, 0. With each relaxed and with the full k-points, this state lies 1.5 meV per Fe below parallel spins. In the rougher runs, an opposed order at −1.0 meV per Fe has a gap in PBE+U that is 0.12 eV wider than parallel spins'. The list leaves out further states, from −1.3 up.", "Occupations of the d shells' natural orbitals, out of 1 for each spin, with U = 3.5 eV on Fe: Fe4, majority 1.00 × 3, 0.99 × 2 and minority 0.99, 0.11, 0.09, 0.03, 0.02; Fe1, majority 1.00 × 3, 0.99 × 2 and minority 0.99, 0.11, 0.09, 0.02 × 2; Fe2, majority 1.00 × 3, 0.99 × 2 and minority 0.99, 0.11, 0.09, 0.03, 0.02; Fe3, majority 1.00 × 3, 0.99 × 2 and minority 0.99, 0.11, 0.09, 0.03, 0.02.", "These electrons may settle in several states, and this is the lowest that a search found in this cell.", "Band gap (PBE+U): 2.65 eV, direct, at Γ. Both edges belong to the spin of the negative moments."]}, "run_times": {"this_calculation": ["The learned potential PET-OMat, first guess at the structure, which DFT may not use (56 atoms): 25 s on 4 vCPUs (AMD EPYC).", "PBE+U single point, 42 runs (spin-polarised): from 11 s (56 atoms, 16 k-points, light settings) to 3.5 min (112 atoms, 48 k-points) on 16 vCPUs, summing to 31 min.", "PBE+U single point (56 atoms, 16 k-points, light settings): 12 s on 4 vCPUs (AMD EPYC).", "PBE+U search for the lowest filling of the orbitals, 3 runs (56 atoms, 8 k-points, spin-polarised, light settings): 57 s to 9.8 min each on 4 vCPUs (AMD EPYC), summing to 18 min.", "PBE+U relaxation, 5 runs (spin-polarised): from 73 s (56 atoms, 3×3×3 k-mesh, 7 steps) to 6.3 min (56 atoms, 3×3×3 k-mesh, 8 steps) on 16 vCPUs, summing to 15 min.", "PBE+U single point with band energies, 2 runs (56 atoms, 96 k-points, spin-polarised): 90 s (bands at 68 k-points) and 1.7 min (bands at 7 k-points) on 16 vCPUs.", "Together these used 14 vCPU-hours."]}}